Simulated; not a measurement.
{"formula": "PdGaSb", "space_group": "F-43m", "property": "orbital make-up of the electronic states", "method": {"name": "r²SCAN, with Löwdin's projections of the states", "program": "our DFT code", "known_error": "In our tests on 61 crystals, our DFT code and VASP agreed within 0.05 eV on a centre and 1 point on a share nine times in ten, but another choice of orbitals often changes a share by 10 to 60% of itself, and typically moves a centre by 0.1 eV, or by 0.3 for an early metal's d and 0.7 for a metal's p."}, "notes": ["Our DFT code projects the states on free atoms' orbitals, made orthogonal by Löwdin's method, and our own script averages over energy, so counts and shares are approximate.", "A shell's centre is the mean energy of the middle 80% of its filled states, over all its element's atoms, and its marks are the means around their 10% and 90% points. Its count includes its share of the bonds, so a formally empty shell has one too.", "Energies are from the Fermi level, and states are counted down to −12 eV, or −17 for Ga 4s, Ga 4p, Sb 5s and Sb 5p. A shell may have gaps between its marks, so its centre is a mean and needn't be a level. Weight in a distant band can pull a mark far out, and the centre too.", "Densities of states are of both spins, and are converged to about 5%, except beside narrow peaks and in dips. Those at the Fermi level are averaged over about 0.1 eV, so beside a steep edge they take in its tail.", "The rest of the states lies in shells that aren't named, such as most elements' outer s, or in no orbital, as between the atoms. Most metals' empty p shells aren't projected on, so their neighbours' counts and shares take in part of that weight.", "These states are calculated without spin–orbit coupling, which would split Sb 5p."], "structure": {"cell": {"a": 6.258}, "sites": [["Pd", "4a", 0, 0, 0], ["Ga", "4c", 0.25, 0.25, 0.25], ["Sb", "4d", 0.75, 0.75, 0.75]], "relaxed_in": "r²SCAN", "starting_structure": "a calculated one from the Alexandria database"}, "values": {"filled_shells": {"Pd 4d": {"electrons_per_atom": 9.3, "centre_eV": -3.97, "lower_mark_eV": -5.7, "upper_mark_eV": -2.3}, "Ga 4s": {"electrons_per_atom": 1.3, "centre_eV": -6.2, "lower_mark_eV": -9.1, "upper_mark_eV": -1.3}, "Ga 4p": {"electrons_per_atom": 1.9, "centre_eV": null, "lower_mark_eV": null, "upper_mark_eV": -0.9}, "Sb 5s": {"electrons_per_atom": 1.6, "centre_eV": -9.67, "lower_mark_eV": -11.4, "upper_mark_eV": -2.7}, "Sb 5p": {"electrons_per_atom": 3.2, "centre_eV": -3.86, "lower_mark_eV": -7.2, "upper_mark_eV": -0.8}}, "states_at_the_fermi_level_per_eV_per_atom": 0.32, "mean_states_per_eV_per_atom_in_ranges_from_the_fermi_level": {"−1.5 to 0 eV": 0.36, "−0.3 to 0 eV": 0.33, "0 to 0.3 eV": 0.33, "0 to 1.5 eV": 0.43}, "shares_at_the_fermi_level_percent": {"Sb 5p": 33, "Pd 4d": 22, "Ga 4p": 18, "Ga 4s": 15, "Sb 5s": 7, "the rest": 5}, "states_at_the_fermi_level_per_eV_per_atom_of_its_element": {"Pd 4d": 0.21, "Ga 4s": 0.15, "Ga 4p": 0.18, "Sb 5s": 0.065, "Sb 5p": 0.32}}, "ground_state": {"method": "r²SCAN", "program": "our DFT code", "energy_above_hull_meV_per_atom": 117, "magnetic_order": "none"}, "notes_on_the_results": {"notes": ["Part of Ga 4p lies far down, among the s bands, which pull its lower mark down to −10.3 eV, and can pull its centre too, which comes out at −4.13 eV, so neither is given as a value.", "Within 1.5 eV of the Fermi level the density of states, per eV and atom and averaged over about 0.1 eV, is highest (0.58) at +1.05 eV. Within 1.5 eV of the Fermi level it is lowest (0.20) at the upper end of that range."]}, "run_times": {"this_property": ["Our DFT code, r²SCAN single point with density of states (3 atoms, 10×10×10 k-mesh, 18×18×18 k-mesh for the density of states): 15 s on 4 vCPUs (Intel Xeon)."]}}